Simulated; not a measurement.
{"formula": "Na2LiFeN2", "space_group": "Ibam", "property": "orbital make-up of the electronic states", "method": {"name": "r²SCAN+rVV10, with Löwdin's projections of the states", "program": "our DFT code", "known_error": "In our tests on 61 crystals, our DFT code and VASP agreed within 0.05 eV on a centre and 1 point on a share nine times in ten, but another choice of orbitals often changes a share by 10 to 60% of itself, and typically moves a centre by 0.1 eV, or by 0.3 for an early metal's d and 0.7 for a metal's p."}, "notes": ["Our DFT code projects the states on free atoms' orbitals, made orthogonal by Löwdin's method, and our own script averages over energy, so counts and shares are approximate.", "A shell's centre is the mean energy of the middle 80% of its filled states, over all its element's atoms, and its marks are the means around their 10% and 90% points. Its count includes its share of the bonds, so a formally empty shell has one too.", "What a shell has below the lowest energy that is counted, as in the 2s bands of N, O and F, is left out, so its count can be short.", "Energies are from the Fermi level, and states are counted down to −12 eV. A shell may have gaps between its marks, so its centre is a mean and needn't be a level. Weight in a distant band can pull a mark far out, and the centre too.", "Densities of states are of both spins, and are converged to about 5%, except beside narrow peaks and in dips. Those at the Fermi level are averaged over about 0.1 eV, so beside a steep edge they take in its tail.", "The rest of the states lies in shells that aren't named, such as most elements' outer s, or in no orbital, as between the atoms. Most metals' empty p shells aren't projected on, so their neighbours' counts and shares take in part of that weight.", "The remaining notes are on the crystal's structure and ground state.", "Without a U, r²SCAN+rVV10 may turn an insulating nitride with moments into a metal: in our tests HSE06 opened a gap of over 0.3 eV in 12 of 40 such metals.", "r²SCAN+rVV10 can give a metal moments that are too large, or that the real one lacks, and can choose the wrong order."], "structure": {"cell": {"a": 4.887, "b": 16.429, "c": 4.708}, "sites": [["Na", "8j", 0.2557, 0.3577, 0], ["Li", "4a", 0, 0, 0.25], ["Fe", "4b", 0.5, 0, 0.25], ["N", "8j", 0.2255, 0.5579, 0]], "relaxed_in": "r²SCAN+rVV10", "starting_structure": "a calculated one from the Alexandria database"}, "values": {"filled_shells": {"Fe 3d": {"electrons_per_atom": 6.2, "centre_eV": -3.78, "lower_mark_eV": -5.7, "upper_mark_eV": -1.0}, "N 2p": {"electrons_per_atom": 4.4, "centre_eV": -3.65, "lower_mark_eV": -5.5, "upper_mark_eV": -1.0}}, "states_at_the_fermi_level_per_eV_per_atom": 0.31, "mean_states_per_eV_per_atom_in_ranges_from_the_fermi_level": {"−1.5 to 0 eV": 0.33, "−0.3 to 0 eV": 0.27, "0 to 0.3 eV": 0.31, "0 to 1.5 eV": 0.25}, "shares_at_the_fermi_level_percent": {"N 2p": 35, "Fe 3d": 33, "the rest": 32}, "states_at_the_fermi_level_per_eV_per_atom_of_its_element": {"Fe 3d": 0.61, "N 2p": 0.33}}, "ground_state": {"method": "r²SCAN+rVV10", "program": "our DFT code", "energy_above_hull_meV_per_atom": 53, "magnetic_order": "antiferromagnetic"}, "notes_on_the_results": {"notes": ["Within 1.5 eV of the Fermi level the density of states, per eV and atom and averaged over about 0.1 eV, is highest (0.94) at the upper end of that range. Within 1.5 eV of the Fermi level it is lowest (0.083) at +0.90 eV."]}, "run_times": {"this_property": ["Our DFT code, r²SCAN+rVV10 single point with density of states (24 atoms, 256 k-points, 1,575-point k-mesh for the density of states, spin-polarised): 4.3 min on 16 vCPUs (Intel Xeon)."]}}